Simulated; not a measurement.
{"formula": "NiTeSe4", "space_group": "C2/m", "property": "magnetic moments under pressure", "method": {"name": "r²SCAN+rVV10, from cells of slightly less and more volume with the shape and atoms relaxed, at 0 K", "program": "dft", "known_error": "In our tests of r²SCAN on three strongly magnetic metals, the net moment's fall with pressure was within 12% of the measured one in two of them, but three times too small in YFe₂, and in 29 crystals whose d ln m/d ln V was 1 or more, another meta-GGA found no magnetic order in half, and typically differed by a factor of two in the rest."}, "notes": ["Its molecules, chains or layers are only weakly bound to one another, so the modulus, and any slope per GPa, is rough.", "The values leave out spin–orbit coupling.", "The remaining notes are on the crystal's structure and ground state.", "Without a U, r²SCAN+rVV10 can turn an insulating sulfide or selenide with moments into a metal, as r²SCAN did GaV₄S₈ in our tests, though most such metals had no gap in HSE06 either."], "caution": "The crystal's structure or ground state is in some doubt; see the notes after the results.", "structure": {"cell": {"a": 11.458, "b": 3.695, "c": 6.542, "beta": 100.43}, "sites": [["Ni", "2a", 0, 0, 0], ["Te", "2d", 0, 0.5, 0.5], ["Se", "4i", 0.1364, 0, 0.3302], ["Se", "4i", 0.3794, 0, 0.0895]], "relaxed_in": "r²SCAN+rVV10", "starting_structure": "a calculated one from the Open Quantum Materials Database"}, "values": {"log_moment_slope_with_log_volume": -4.23, "hydrostatic_bulk_modulus_GPa": 37.0}, "ground_state": {"method": "r²SCAN+rVV10", "program": "dft", "energy_above_hull_meV_per_atom": 109, "magnetic_order": "ferromagnetic", "kind_of_order_is_decided_in_this_method": false}, "notes_on_the_results": {"notes": ["With 2% less and more volume (steps of 0.02 in ln V), and the shape and atoms relaxed, in the same magnetic order, the pressure changes by +0.83 and −0.65 GPa, which is a bulk modulus of 37.0 GPa. Each 1% of volume changes a by 0.75%, b by 0.15% and c by 0.12%, and the angles too.", "The integral of the spin density's size, which is 0.07 μB per atom, changes by +8.01% when squeezed and by −8.93% when stretched, so d ln m/d ln V is −4.23. The net moment changes by +0.031 and −0.034 μB per formula unit.", "The remaining notes are on the crystal's structure and ground state.", "The crystal's relaxation began in space group P-1 with 6 atoms in the primitive cell, and ended within 0.03 Å of the higher symmetry of space group C2/m.", "The magnetic order is undecided, since the lowest states are too close to rank with confidence. DFT often gives a metal weak moments that the real one lacks, so this one's may not be real."]}, "run_times": {"this_property": ["r²SCAN+rVV10 relaxation in a fixed cell, 11 runs (6 atoms, 624 k-points, spin-polarised): from 30 s (1 step) to 77 s (4 steps) on 16 vCPUs (AMD EPYC), summing to 9.4 min."]}}